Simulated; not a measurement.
{"formula": "Rb2KInSb2", "space_group": "Ibam", "property": "spin–orbit splittings at the band edges", "method": {"name": "r²SCAN with spin–orbit coupling", "program": "dft", "known_error": "In our tests on 11 semiconductors with no atom heavier than tellurium, r²SCAN's split-off energies were typically 5% under the measured ones (in Carrier and Wei, arXiv:cond-mat/0403409), while its gaps are usually too narrow, and its spin splittings have had only one test against measurement (Sakano et al., arXiv:1205.3005)."}, "notes": ["The bands, and so the gap, were made self-consistent with spin–orbit coupling, with no atom moved.", "The crystal has an inversion, which with time reversal keeps every level twofold, so no band's spins are split.", "Coordinates of k are in the reciprocal axes of the conventional cell.", "The remaining notes are on the crystal's structure and ground state.", "Without spin–orbit coupling, a narrow gap in r²SCAN+rVV10 of a compound of Sb, Te, Hg or Tl can be too wide as well as too narrow.", "With spin–orbit coupling a gap in r²SCAN+rVV10 is usually too narrow, so it needn't be nearer the real one than the gap without."], "structure": {"cell": {"a": 7.94, "b": 16.108, "c": 7.497}, "sites": [["Rb", "8j", 0.2389, 0.3284, 0], ["K", "4a", 0, 0, 0.25], ["In", "4b", 0.5, 0, 0.25], ["Sb", "8j", 0.1971, 0.5998, 0]], "relaxed_in": "r²SCAN+rVV10", "starting_structure": "a calculated one from the Open Quantum Materials Database"}, "values": {"r²SCAN_gap_without_the_coupling_eV": 1.2, "r²SCAN_gap_with_the_coupling_eV": 1.1, "valence_top_at": "Γ", "conduction_bottom_at": "near k = (0, 1, 0.29)", "valence_spin_splitting_meV": 0, "valence_spin_splitting_coefficient_α_eV_Å": 0, "conduction_spin_splitting_meV": 0, "conduction_spin_splitting_coefficient_α_eV_Å": 0}, "ground_state": {"method": "r²SCAN+rVV10", "program": "dft", "energy_above_hull_meV_per_atom": 0, "magnetic_order": "none"}, "notes_on_the_results": {"notes": ["Without the coupling, neither edge is a threefold level that lies clear of the other bands, so no split-off energy is given."]}, "run_times": {"this_property": ["r²SCAN single point, 2 runs (12 atoms): 12 s (3×3×3 k-mesh) and 21 s (75 k-points) on 4 vCPUs (Intel Xeon).", "r²SCAN single point with band energies (12 atoms, 3×3×3 k-mesh, bands at 46 k-points): 6 s on 16 vCPUs (AMD EPYC).", "r²SCAN single point with band energies, 2 runs (12 atoms, 3×3×3 k-mesh): 18 s (bands at 21 k-points) and 18 s (bands at 13 k-points) on 4 vCPUs (Intel Xeon).", "r²SCAN+SOC single point with band energies (12 atoms, 3×3×3 k-mesh, with a search for the band edges over many further k-points): 10 s on 16 vCPUs (AMD EPYC).", "Together these used 8.9 vCPU-minutes."]}}